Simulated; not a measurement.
{"property": "capture of carriers at a defect's level", "host": "wurtzite GaN", "formula": "GaN", "space_group": "P6_3mc", "defect": "Rh on a site of Ga", "symbol": "Rh_Ga", "level": "(0/-1)", "series": ["Capture at the levels of Rh_Ga in wurtzite GaN", "Capture at the (0/-1) level of Rh_Ga in wurtzite GaN, alone and with a neighbouring defect", "Capture at the (0/-1) level of defects on a site of Ga in wurtzite GaN", "Capture at the (0/-1) level of Rh on a cation's site, in several hosts"], "method": "Every value is calculated by DFT, and not measured, in our plane-wave PAW DFT code. Each is under its method's name: the screened hybrid HSE06; DD-r²SCAN, which is r²SCAN with a share of 1/ε∞ = 0.184 of unscreened exact exchange; the middle-range hybrid HISS; or plain r²SCAN, whose gap is too narrow. The cell has 156 sites, on r²SCAN's lattice, with one mean-value k-point and smooth cutoffs centred on 480 eV (HSE06 and HISS) and 510 eV (DD-r²SCAN and r²SCAN). Each charge's start came from a search of many sites, shapes and spins in r²SCAN and HSE06. HSE06 relaxed those starts. To find two states that a downhill path joins, one charge's structure is then given the other charge and relaxed. Each method relaxed both states at those spins, and followed each along the line through the minima, with closed shells kept unpolarised. Lower electronic states were searched for at both minima's structures, and not at the other points. The points take a looser SCF tolerance than the default, which moved a test's energy by under 0.2 meV. Where the carrier leaves its orbital on the defect, the difference of the two curves is extended as a straight line. Levels have Kumagai and Oba's correction (Phys. Rev. B 89, 195205), and count from that method's own band edges. The ions beyond the cell are added, as a second vibration that a point charge displaces, to the relaxation energies, Huang–Rhys factors, light, barriers and cross-sections. Cross-sections follow Alkauskas, Yan and Van de Walle (Phys. Rev. B 90, 075202), on each method's anharmonic curves. All take HSE06's electron–phonon coupling with the bands within 26 meV of the edge, uncorrected for the cell's charge, and a point charge's Sommerfeld factor at HSE06's harmonic mean mass. That analysis is by our own code. There is no spin–orbit coupling, dispersion term, vibrational entropy or narrowing of the gap by vibrations.", "lab_check": {"result": "This kind missed most of the marks that were set before it was compared with measurements. Only its levels passed. The figures are HSE06's, mostly for Si, Ge and GaN, and no gate oxide or silicon nitride was checked.", "levels": "Passed in HSE06 and DD-r²SCAN, and missed in the other two. 55 of 57 were found, and missed by 0.13 eV on average (10% of the gap), and by up to 0.67. DD-r²SCAN's missed by 0.13, HISS's by 0.18 and r²SCAN's by 0.28. Differences within a host missed by 0.14 eV, which is 90% of their mean size, though those over 0.2 eV had the right sign in 93% of pairs. The only three in oxides (Ga₂O₃ and ZnO) were all about 0.4 eV too shallow (34 to 71% of their depth). HSE06's gaps of GaN and AlN are 8% too narrow, and the other hybrids' 5 to 16% too wide. Oxides' gaps may be further off.", "relaxation_energies": "Missed. 20 were too large by 0.17 eV on average (53% of the measured mean), as an offset and not a factor, and the other hybrids' were larger still. In GaN about 0.07 eV of that comes from how the measured ones are defined. Changes within a host were good to 28%, and those over 0.1 eV had the right sign in 96% of pairs. Ten phonon energies were 37% too low, largely as they leave out the ions beyond the cell.", "light": "Missed. All 16 energies were too low, by 0.45 eV on average (17%; DD-r²SCAN's missed by 12% and HISS's by 11%) and by up to 1.3 in ZnO, though changes over 0.2 eV within a host all had the right sign. Ten widths in GaN were within 11% on average, but their order was unreliable.", "cross_sections": "Missed badly. 30 of 44 got a value. The 16 that release under three times their relaxation energy were off by a median factor of 10, and by up to 10⁵. The other 14 were off by a median factor of about 6,000, and by up to 10¹⁰ or more, nearly all too low, as were all 7 at attractive centres.", "barriers": "Missed. The cross-sections' own had a value for only 11, which missed by 0.02 eV on average, or as much as their size. Of the 16 classical barriers on the curves, 8 were under 0.1 eV, and the rest were 0.12 to 2.3 eV. So a high barrier or a small cross-section here doesn't show that the real capture is slow."}, "known_error": "A random sample, of 69 levels of 25 defects, was repeated in HSE06 in a cell about twice as large, at one k-point. In gaps over 2 eV the levels moved by 0.3% of the gap on average, the relaxation energies by 1.5% of their mean and the barriers by 5% of theirs. In narrower gaps those were 1.3%, 7% and 27%, the last mostly in a few cases. Cross-sections typically moved under twofold, but at worst by over 10⁵ (in Ge). By the later, fuller set of those repeats, about one in nine distances between the minima, and one in seven Huang–Rhys factors, moved by 10% or more. Searching 26 crossings in all coordinates changed their barriers by about 20% of their mean, and lowered 5 by over 0.1 eV. In a small cell, VASP's HSE06 repeated 172 sums of the two relaxation energies to 0.3% of their mean in the wider gaps, and to 0.5% in the narrower. In one more it ended in another electronic state, and was 55% higher. A barrier that rests on an extended curve is rough. Searching 47 defects again, with three times the random moves, found a state that was over 0.1 eV lower at 5 of their 154 stable charges (3%), all in oxides.", "definitions": "Q is the mass-weighted distance along the straight line from the higher charge's minimum (x = 0) to the lower's (x = 1). A charge's relaxation energy is its energy at the other's structure above its own minimum. Its phonon energy is from the cell's curvature along Q about that minimum, and its Huang–Rhys factor counts the phonons in its relaxation. A barrier on the curves is the least classical energy at which the two states meet, with the carrier at its band's edge. Tunnelling or a crossing off the line can make a real activation energy far lower, and a repulsive centre's field adds to it. Marcus's is (released − λ)²/4λ, for the mean relaxation energy λ, where the two are within twofold. A capture is inverted if it releases more than the final charge's relaxation energy. Light's energies are vertical ones, between the level and that band's edge. They're given where they lie in the gap and both charges keep the carrier on the defect, and don't show that it glows. A width is at half height, for a Gaussian. It takes one vibration along the line for all those in the cell, and so is narrower than they would give wherever soft and stiff ones both take part. A cross-section is for direct capture by many phonons alone, into one final structure, and is the coefficient over √(3kT/m), with the density-of-states mass. It leaves out capture through excited or hydrogen-like states, other vibrations, Auger capture and light, so a real one can be far larger. The carrier is taken to be in its band, though many oxides trap holes by themselves. A host's atom between the sites, with an empty site beside it, has sometimes just swung aside by about 1 Å, with its bonds whole. A small v is a vacancy.", "band_gap_eV": {"HSE06": 3.21, "DD-r²SCAN": 3.69, "HISS": 4.06, "r²SCAN": 2.36}, "level_above_valence_band_eV": {"HSE06": 2.04, "DD-r²SCAN": 2.14, "HISS": 2.15, "r²SCAN": 1.65}, "distance_between_the_minima_u½Å": {"HSE06": 1.55, "DD-r²SCAN": 1.45, "HISS": 1.45, "r²SCAN": 1.52}, "longest_move_of_an_atom_Å": {"HSE06": 0.21, "DD-r²SCAN": 0.2, "HISS": 0.21, "r²SCAN": 0.2}, "part_of_each_relaxation_energy_from_ions_beyond_the_cell_eV": 0.14, "states": [{"charge": 0, "net_spin_μB": 2, "structure_in_HSE06": "One Rh lies on a 4-fold site of Ga, with 4 N at 1.99 to 2.07 Å.", "relaxation_energy_eV": {"HSE06": 0.63, "DD-r²SCAN": 0.64, "HISS": 0.71, "r²SCAN": 0.55}, "phonon_energy_meV": {"HSE06": 43, "DD-r²SCAN": 46, "HISS": 49, "r²SCAN": 40}, "Huang_Rhys_factor": {"HSE06": 13.0, "DD-r²SCAN": 12.0, "HISS": 13.0, "r²SCAN": 12.0}}, {"charge": -1, "net_spin_μB": 3, "structure_in_HSE06": "One Rh lies on a 4-fold site of Ga, with 4 N at 2.13 Å.", "relaxation_energy_eV": {"HSE06": 0.66, "DD-r²SCAN": 0.67, "HISS": 0.74, "r²SCAN": 0.58}, "phonon_energy_meV": {"HSE06": 41, "DD-r²SCAN": 45, "HISS": 47, "r²SCAN": 39}, "Huang_Rhys_factor": {"HSE06": 14.0, "DD-r²SCAN": 13.0, "HISS": 14.0, "r²SCAN": 13.0}}], "electron_capture": {"reaction": "Rh_Ga(0) + e⁻ → Rh_Ga(-1)", "centre": "neutral", "energy_released_eV": {"HSE06": 1.17, "DD-r²SCAN": 1.55, "HISS": 1.91, "r²SCAN": 0.72}, "barrier_on_the_curves_eV": {"r²SCAN": 0.01}, "Marcus's_barrier_eV": {"HSE06": 0.11, "DD-r²SCAN": 0.31, "HISS": 0.48, "r²SCAN": 0.01}, "emitted_light_eV": {"HSE06": 0.51, "DD-r²SCAN": 0.88, "HISS": 1.16, "r²SCAN": 0.14}, "its_width_at_0_K_eV": {"DD-r²SCAN": 0.46, "HISS": 0.49}, "absorbed_light_that_frees_the_carrier_eV": {"HSE06": 1.81, "DD-r²SCAN": 2.19, "HISS": 2.62, "r²SCAN": 1.27}, "direct_multiphonon_cross_section_at_300_K_cm²": {"HSE06": 5e-17, "DD-r²SCAN": 1.2e-18, "HISS": 6.6e-20, "r²SCAN": 3.8e-16}, "its_range_among_the_hybrids_in_decades": 2.9, "in_HSE06": {"coupling_eV_per_u½Å": 0.012, "coupling_taken_at": "Rh_Ga(-1)", "Sommerfeld_factor_at_300_K": 1.0, "coefficient_at_300_K_cm³_per_s": 1.3e-09, "cross_section_cm²": {"150 K": 4.6e-17, "450 K": 6.2e-17}, "its_activation_energy_near_300_K_eV": 0.01}}, "hole_capture": {"reaction": "Rh_Ga(-1) + h⁺ → Rh_Ga(0)", "centre": "attractive", "energy_released_eV": {"HSE06": 2.04, "DD-r²SCAN": 2.14, "HISS": 2.15, "r²SCAN": 1.65}, "barrier_rests_on_an_extended_curve_in": "HSE06, DD-r²SCAN, HISS and r²SCAN", "Marcus's_barrier_eV": {"HSE06": 0.76, "DD-r²SCAN": 0.84, "HISS": 0.7, "r²SCAN": 0.52}, "emitted_light_eV": {"HSE06": 1.41, "DD-r²SCAN": 1.5, "HISS": 1.44, "r²SCAN": 1.09}, "its_width_at_0_K_eV": {"HSE06": 0.42, "DD-r²SCAN": 0.43, "HISS": 0.46, "r²SCAN": 0.39}, "absorbed_light_that_frees_the_carrier_eV": {"HSE06": 2.7, "DD-r²SCAN": 2.81, "HISS": 2.9, "r²SCAN": 2.22}, "doubts_on_the_cross_section": "In HSE06 the capture releases over three times its relaxation energy, where one vibration gives far too little, and other routes usually take over. With the coupling at Rh_Ga(-1) instead, HSE06 gives 5.8e-23 cm². An attractive centre often captures much faster through its hydrogen-like states.", "direct_multiphonon_cross_section_at_300_K_cm²": {"HSE06": 1.8e-21, "DD-r²SCAN": 4.1e-22, "HISS": 9.1e-22, "r²SCAN": 1.4e-19}, "its_range_among_the_hybrids_in_decades": 0.6, "in_HSE06": {"coupling_eV_per_u½Å": 0.0074, "coupling_taken_at": "Rh_Ga(0)", "Sommerfeld_factor_at_300_K": 12.0, "coefficient_at_300_K_cm³_per_s": 1.8e-14, "cross_section_cm²": {"150 K": 4.9e-22, "450 K": 1.1e-20}, "its_activation_energy_near_300_K_eV": 0.09}}, "agreement_between_methods": {"the_level_lies": {"in the gap's upper half": "HSE06, DD-r²SCAN, HISS and r²SCAN"}, "the_lower_barrier_on_the_curves_is": {"the electron's": "HSE06, DD-r²SCAN, HISS and r²SCAN"}, "the_electron's_capture_is": {"inverted": "HSE06, DD-r²SCAN, HISS and r²SCAN"}, "the_hole's_capture_is": {"inverted": "HSE06, DD-r²SCAN, HISS and r²SCAN"}, "range_of_λ_among_the_hybrids_as_percent_of_its_mean": 12}, "atoms_in_HSE06": {"orbital_that_takes_the_carrier": "By Löwdin's projections at x = 0.5 and one k-point, which can make like atoms differ, it has 49% on Rh1 (mostly d) and 24% on N1 (mostly p), and 2% on the half of the atoms that is furthest from the defect.", "bonds_and_near_distances_that_change_most_Å_from_0_to_-1": ["N1–Rh1 1.990 → 2.132", "N1–Ga3 1.965 → 1.898", "Ga1–N1 1.964 → 1.899", "N1–Ga2 1.963 → 1.898", "N2–Rh1 2.065 → 2.127", "N3–Rh1 2.068 → 2.127"], "columns": "atom | place at x = 0, in Å from the defect's middle | move to x = 1, in Å | moments at x = 0 and 1, in μB | Bader charges likewise", "nearest_atoms": ["Rh1 | 0.00 0.00 0.00 | 0.00 0.00 0.07 | 1.26 2.06 | 0.96 0.78", "N1 | 0.00 0.00 1.99 | 0.00 0.00 0.21 | 0.01 0.13 | -1.44 -1.61", "N2 | -1.72 -0.98 -0.59 | -0.02 -0.01 -0.06 | 0.15 0.14 | -1.54 -1.60", "N3 | 1.72 -0.99 -0.59 | 0.02 -0.01 -0.05 | 0.16 0.15 | -1.55 -1.60", "N4 | 0.00 1.98 -0.59 | 0.00 0.03 -0.05 | 0.16 0.15 | -1.55 -1.60", "Ga1 | 1.61 -0.93 2.63 | -0.01 0.01 0.04 | 0.01 0.02 | 1.69 1.69", "Ga2 | -1.61 -0.93 2.63 | 0.01 0.01 0.03 | 0.01 0.02 | 1.69 1.69", "Ga3 | 0.00 1.86 2.63 | 0.00 -0.02 0.04 | 0.01 0.02 | 1.69 1.69"]}, "curves_in_HSE06": {"columns": "x | Q in u½Å | the cell's energy in eV above its own minimum, of Rh_Ga(0) | of Rh_Ga(-1). Brackets mark a point that the curve leaves out, as one charge's electrons are changing their state there or before it, and a dash one that wasn't obtained.", "points": ["-2.07 | -3.21 | 2.619 | –", "-1.55 | -2.41 | 1.415 | (3.342)", "-1.04 | -1.62 | 0.614 | 2.208", "-0.52 | -0.81 | 0.149 | 1.213", "0.00 | 0.00 | 0.000 | 0.513", "0.25 | 0.39 | 0.032 | 0.286", "0.50 | 0.78 | 0.128 | 0.125", "0.75 | 1.16 | 0.282 | 0.031", "1.00 | 1.55 | 0.491 | 0.000", "1.53 | 2.38 | (1.007) | 0.133", "2.13 | 3.31 | – | 0.586", "2.77 | 4.30 | – | 1.381", "3.47 | 5.40 | – | 2.577"]}, "host_crystal": {"primitive_cell_Å": ["3.1839 0.0000 0.0000", "-1.5920 2.7574 0.0000", "0.0000 0.0000 5.1846"], "supercell_matrix": [[3, -1, 1], [-2, -3, 2], [1, -2, -2]], "nearest_image_Å": 12.6, "means_over_directions_in_r²SCAN": {"optical_permittivity": 5.43, "static_permittivity": 9.95, "mean_longitudinal_optical_phonon_meV": 91}, "masses_of_one_band_and_valley_in_HSE06": {"electron": {"density_of_states": 0.2, "harmonic_mean": 0.2}, "hole": {"density_of_states": 1.4, "harmonic_mean": 0.51}}}, "run_times": ["HSE06 relaxation and search for lower electronic states in our DFT code, 3 runs (156 atoms): 23 to 46 s each on one H200.", "HSE06 in our DFT code: both charges' relaxations, the points of both curves, and the searches for lower electronic states (156 atoms): 239 s on one H200.", "HSE06 relaxation of the perfect supercell, and band edges in the primitive cell, in our DFT code (156 atoms): 19 s on one H200.", "HSE06 electron–phonon couplings with the band edges in our DFT code (156 atoms): 139 s on one H200.", "DD-r²SCAN in our DFT code: both charges' relaxations, the points of both curves, and the searches for lower electronic states (156 atoms): 268 s on one H200.", "DD-r²SCAN relaxation of the perfect supercell, and band edges in the primitive cell, in our DFT code (156 atoms): 17 s on one H200.", "HISS in our DFT code: both charges' relaxations, the points of both curves, and the searches for lower electronic states (156 atoms): 329 s on one H200.", "HISS relaxation of the perfect supercell, and band edges in the primitive cell, in our DFT code (156 atoms): 28 s on one H200.", "r²SCAN in our DFT code: both charges' relaxations, the points of both curves, and the searches for lower electronic states (156 atoms): 724 s on 32 vCPUs (AMD EPYC).", "r²SCAN relaxation of the perfect supercell, and band edges in the primitive cell, in our DFT code (156 atoms): 12 s on one H200."]}